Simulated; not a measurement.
{"formula": "LaSi", "space_group": "Pnma", "property": "relaxed structure and ground state", "method": {"name": "revPBE", "program": "dft", "in_general": "The crystal is relaxed with density functional theory in a plane-wave PAW code, using revPBE, a GGA functional, with spin. DFT starts from a learned potential's guess (PET-MAD or PET-OMat) where that lies near the starting structure, and from the starting structure too where the guess goes far. A few collinear magnetic orders are tried wherever a moment survives, and the relaxation keeps the starting symmetry unless such an order lowers it. All this is at 0 K, for perfectly ordered crystals, without zero-point energy, spin–orbit coupling, a Hubbard U or long-range dispersion forces."}, "structure": {"cell": {"a": 8.5, "b": 4.032, "c": 6.093}, "sites": [["La", "4c", 0.1799, 0.25, 0.1141], ["Si", "4c", 0.0332, 0.25, 0.6168]], "relaxed_in": "revPBE", "starting_structure": "a measured one from the Crystallography Open Database", "before_relaxation": {"space_group": "Pnma", "cell": {"a": 8.38, "b": 3.99, "c": 6.02}, "sites": [["La", "4c", 0.1801, 0.25, 0.1136], ["Si", "4c", 0.0303, 0.25, 0.6087]]}}, "values": {"volume_Å3_per_atom": 26.1, "density_g_per_cm3": 5.31, "formation_energy_eV_per_atom": -0.728, "band_gap_eV": 0.0, "magnetic_order": "none"}, "measured": ["Measured at an unlisted temperature: a = 8.380 Å, b = 3.990 Å and c = 6.020 Å (Raman and Steinfink, Acta Crystallographica 22, 688, 1967; COD 2310388). The relaxed volume is 3.7% larger. In the measured cell, the relaxed fractional coordinates put every atom within 0.06 Å of its measured place."], "notes_on_the_results": {"notes": ["Relaxed LaSi: space group Pnma, 8 atoms in the primitive cell, 26.10 Å³ per atom, 5.31 g/cm³", "Neighbours: La has 7 Si at 3.16 to 3.32 Å and 8 La (4 at 3.84, 2 at 3.92 and 2 at 4.03 Å). Si has 2 Si at 2.53 Å (106° apart) and 7 La at 3.16 to 3.32 Å.", "Formation energy: −0.728 eV per atom, from double hcp La (space group P6_3/mmc) and Si (space group Fd-3m).", "Magnetism: no moments. No lower state came from starting with parallel or opposed spins.", "Band gap (revPBE): none, so it is a metal. The density of states at the Fermi level, averaged over about 0.1 eV, is 0.91 per eV per atom."]}, "run_times": {"this_calculation": ["revPBE single point, 9 runs (8 atoms): from 6 s (144 k-points, light settings) to 25 s (144 k-points, spin-polarised, light settings) on 4 vCPUs (Intel Xeon), summing to 2.4 min.", "revPBE single point, 2 runs (16 atoms, 72 k-points, spin-polarised, light settings): 7 s each on 16 vCPUs (Intel Xeon).", "revPBE relaxation (8 atoms, 200 k-points, 5 steps): 25 s on 4 vCPUs (Intel Xeon).", "revPBE single point with band energies (8 atoms, 210 k-points, bands at 197 k-points): 22 s on 4 vCPUs (Intel Xeon).", "Together these used 16 vCPU-minutes."]}}